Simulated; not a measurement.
{"formula": "Pt2CuIn", "space_group": "P4/mmm", "property": "surface energy and work function", "of": {"face": "(1 1 1)", "termination": "Pt2CuIn, with Pt2CuIn at 2.28 Å beneath it as cut"}, "method": {"name": "r²SCAN on a slab", "program": "dft", "known_error": "In our r²SCAN tests, work functions were 0.2 eV too low on average and up to 0.7 (37 faces of 16 crystals), and five elements' mean surface energies within 21% of measurement; compounds' are untested."}, "notes": ["The surface stress is rough: in our test on one face of a metal, it went from 0.8 to 1.9 N/m with the mesh and the thickness.", "The cut breaks 14.8 Pt–Cu (2.76 Å), 14.8 Pt–In (2.76 Å), 7.4 Cu–In (2.86 Å) and 7.4 Pt–Pt (2.86 Å) bonds per nm², for the two new faces together.", "The slab is bare and stoichiometric. A learned potential (PET-OMat) chose its cut and starting positions, from which r²SCAN relaxed it. A reconstruction may have been missed, and no other thickness was tried.", "The values leave out spin–orbit coupling.", "The remaining notes are on the crystal's structure and ground state.", "A real form can lie above another if it is made at high pressure or temperature. DFT can also misrank two forms, as r²SCAN puts rutile above anatase, and hcp Co above bcc."], "caution": "The crystal's structure or ground state is in some doubt; see the notes after the results.", "structure": {"cell": {"a": 4.042, "c": 3.774}, "sites": [["Pt", "2e", 0, 0.5, 0.5], ["Cu", "1a", 0, 0, 0], ["In", "1c", 0.5, 0.5, 0]], "relaxed_in": "r²SCAN", "starting_structure": "a calculated one from the Materials Project", "slab": {"atoms": 28, "thickness_A": 15.9, "surface_cell": {"a": 5.53, "b": 5.53, "gamma": 62.2}}}, "values": {"surface_energy_J_per_m2": 1.34, "work_function_eV": 4.86, "tensile_surface_stress_averaged_over_directions_N_per_m": 3.1, "outer_atoms_move_out_from_slab_middle_A": {"Pt": -0.11, "Cu": -0.08, "In": 0.23}}, "ground_state": {"method": "r²SCAN", "program": "dft", "energy_above_hull_meV_per_atom": 9, "magnetic_order": "none"}, "notes_on_the_results": {"notes": ["The remaining notes are on the crystal's structure and ground state.", "The crystal lies 9 meV per atom above another structure of this formula, one from OQMD in space group I4/mmm."]}, "run_times": {"this_property": ["The learned potential PET-OMat, first guess at the structure, which DFT may not use (4 atoms): 7 s on 4 vCPUs (Intel Xeon).", "The learned potential PET-OMat, screening and relaxations of candidate slabs, 3 runs (at most 112 atoms): from 18 s (1 face) to 82 s (13 faces) on 16 vCPUs (Intel Xeon), summing to 2.0 min.", "r²SCAN relaxation in a fixed cell, 4 runs (cell with vacuum): from 12 s (16 atoms, 81 k-points, 4 steps) to 42 s (32 atoms, 49 k-points, 5 steps) on 16 vCPUs (AMD EPYC), summing to 1.8 min.", "r²SCAN single point, 3 runs (cell with vacuum): from 27 s (16 atoms, 210 k-points) to 62 s (32 atoms, 100 k-points) on 16 vCPUs (AMD EPYC), summing to 2.1 min.", "r²SCAN single point, 5 runs: from 16 s (4 atoms, 3,528 k-points) to 47 s (16 atoms, 196 k-points, cell with vacuum) on 4 vCPUs (AMD EPYC), summing to 2.3 min.", "Together these used 1.7 vCPU-hours.", "These runs were for 4 cuts of its faces together."]}}